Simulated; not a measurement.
{"formula": "Cr4Al8Si3", "space_group": "P-1", "property": "Bader charges", "method": {"name": "r²SCAN, with Bader's analysis of the density", "program": "our DFT code", "known_error": "In our tests on over 100 crystals, our DFT code's and VASP's mean charges of an element differed by 0.01 e in the median, and by about 0.3 e at most, in perchlorates, where our DFT code's match a calculation with all the electrons."}, "notes": ["Sites are numbered by element in the order of the structure's list, and are given only where an element's atoms differ by 0.05 e or more.", "A Bader charge is not an oxidation state: in a salt it's usually smaller, and in an alloy it also counts how the atoms share the space.", "Our own script averages the atoms' charges, and gives any maximum of the density on a bond between two like atoms of a non-metal or metalloid to those atoms.", "Electrons between the atoms, as in an electride, count as an atom's unless the density has a maximum there.", "The remaining notes are on the crystal's structure and ground state.", "r²SCAN puts the magnetic metals Cr, Fe and Co too low in energy beside many of their compounds, so one that has been made can seem unstable, most of all where that element is among its competing phases.", "r²SCAN can give a metal moments that are too large, or that the real one lacks, and can choose the wrong order."], "structure": {"cell": {"a": 4.892, "b": 5.156, "c": 8.843, "alpha": 106.5, "beta": 90.04, "gamma": 101.67}, "sites": [["Cr", "2i", 0.3105, 0.14, 0.6002], ["Cr", "2i", 0.3259, 0.3861, 0.1226], ["Al", "2i", 0.069, 0.1592, 0.3167], ["Al", "2i", 0.1614, 0.7025, 0.3671], ["Al", "2i", 0.4018, 0.6537, 0.6261], ["Al", "2i", 0.4907, 0.9044, 0.1288], ["Si", "1a", 0, 0, 0], ["Si", "2i", 0.1588, 0.4561, 0.877]], "relaxed_in": "r²SCAN", "starting_structure": "a calculated one from the Alexandria database"}, "values": {"mean_charges_e": {"Cr": -0.9, "Al": 0.78, "Si": -0.88}, "charges_of_unlike_sites_e": {"Cr1": -1.0, "Cr2": -0.81, "Al1": 0.64, "Al2": 0.83, "Al3": 0.65, "Al4": 1.01, "Si1": -1.04, "Si2": -0.8}, "mean_basin_volumes_Å3": {"Cr": 16.5, "Al": 11.1, "Si": 18.1}}, "ground_state": {"method": "r²SCAN", "program": "our DFT code", "energy_above_hull_meV_per_atom": 129, "magnetic_order": "antiferromagnetic"}, "run_times": {"this_property": ["Our DFT code, r²SCAN single point with Bader charges (30 atoms, 240 k-points, spin-polarised): 3.4 min on 16 vCPUs (AMD EPYC)."]}}